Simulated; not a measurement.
{"formula": "CdCrPuO6", "space_group": "P-31c", "property": "relaxed structure and formation energy", "method": {"name": "r²SCAN", "program": "dft", "known_error": "On compounds of Pa to Cm in our tests, with or without rVV10, it missed over 50 measured formation enthalpies by 0.07 to 0.08 eV per atom and 147 volumes by 2.2% on average."}, "notes": ["A learned potential took the relaxation's first steps, and DFT finished it. No distortion of lower symmetry was looked for, except any that an order of spins or orbitals brings, so the crystal may be unstable against one.", "The values with spin–orbit coupling rest on a further run, with no atom moved and the spins started along c. All the others leave it out. With Pa to Cm we haven't tested the coupling's effect on the formation energy against measurement, and it can differ much between functionals and between programs.", "The hull is built from a list of measured and predicted phases of these elements, in the same method. Most of those were relaxed by a learned potential and then loosely by DFT, which in a few left the potential's cell as it was.", "In our tests the cohesive energies of 22 transition metals missed by 0.4 eV per atom on average, and a compound carries its elements' errors in proportion.", "In our tests the cohesive energies of Th to Cm missed by up to 1 eV per atom.", "The density takes Pu's mass number as 244.", "Our list of phases has no other structure of this formula, so none was compared.", "A partly filled 5f shell has several states in r²SCAN, and a calculation can end in one that is up to 0.1 eV per atom above the lowest, with another gap and another ranking of the magnetic orders.", "The moments on plutonium are the spins alone, without the orbital moment, which opposes the spin and is usually as large or larger. The real moments on plutonium, and their order, may be quite different, or they may vanish.", "Plutonium has no stable isotope, so this crystal is radioactive.", "r²SCAN can choose the wrong magnetic order, or give one to a crystal that really has none."], "structure": {"cell": {"a": 5.226, "c": 9.595}, "sites": [["Cd", "2b", 0, 0, 0], ["Cr", "2c", "1/3", "2/3", 0.25], ["Pu", "2d", "2/3", "1/3", 0.25], ["O", "12i", 0.0107, 0.364, 0.1396]], "relaxed_in": "r²SCAN", "before_relaxation": {"source": "a calculated one from the Alexandria database", "space_group": "P-31c", "cell": {"a": 5.318, "c": 9.759}, "sites": [["Cd", "2b", 0, 0, 0], ["Cr", "2c", "1/3", "2/3", 0.25], ["Pu", "2d", "2/3", "1/3", 0.25], ["O", "12i", 0.0014, 0.3589, 0.14]]}}, "values": {"formation_energy_eV_per_atom": -2.142, "energy_above_hull_meV_per_atom": 192, "cohesive_energy_eV_per_atom": 4.9, "band_gap_eV": 0.37, "gap_is_direct": false, "least_direct_gap_eV": 0.4, "density_g_per_cm3": 7.38, "volume_Å3_per_atom": 12.61, "magnetic_order": "ferromagnetic", "kind_of_order_is_decided_in_this_method": true, "net_moment_μB_per_formula_unit": 4.0, "formation_energy_with_spin_orbit_eV_per_atom": -2.208, "band_gap_with_spin_orbit_eV": 0.28, "dimensions_of_bonding": 3, "is_polar": false, "nearest_neighbours_Å": {"Cr–O": 1.95, "Pu–O": 2.02, "Cd–O": 2.3}, "neighbours": {"Cd": "6 O at 2.30 Å [CdO₆ octahedron]", "Cr": "6 O at 1.95 Å [CrO₆ octahedron, angles 83 to 93°]", "Pu": "6 O at 2.02 Å [PuO₆ octahedron, angles 79 to 95°]", "O": "1 Cr at 1.95 Å, 1 Pu at 2.02 Å and 1 Cd at 2.30 Å"}, "shortest_distances_of_other_pairs_Å": {"Cr–Pu": 3.02, "Cd–Cr": 3.85, "Cd–Pu": 3.85}, "lowest_mixture_of_other_formulas": [{"formula": "CdCrO4", "space_group": "Cmcm", "share_of_atoms": 0.667, "formation_energy_eV_per_atom": -1.711, "structure_is_from": "the Materials Project"}, {"formula": "PuO2", "space_group": "Fm-3m", "share_of_atoms": 0.333, "formation_energy_eV_per_atom": -3.581, "structure_is_from": "the Materials Project"}], "energy_above_that_mixture_meV_per_atom": 192}, "notes_on_the_results": {"notes": ["Through its 6 O, Cd shares corners with 6 Cr and 6 Pu. Through its 6 O, Cr shares edges with 3 Pu, and corners with 6 Cd. Through its 6 O, Pu shares edges with 3 Cr, and corners with 6 Cd.", "The formation energy is relative to hcp Cd, antiferromagnetic bcc Cr, distorted δ-Pu (not its usual form, antiferromagnetic in r²SCAN, unlike the real metal) and O₂ molecules.", "The band gap is indirect, from Γ to a point near k = (0.23, 0, 0). Both edges of the gap belong to the majority spin. The least direct gap within one spin lies at Γ. r²SCAN puts the filled 5f levels of plutonium too high and the empty ones too low, so the real gap may be much wider than r²SCAN's, as it was by 1.5 to 2 eV in our tests of three dioxides. Here k is in the reciprocal axes of the conventional cell.", "Spin–orbit coupling changes the gap by at most a third, and on average narrows the direct gaps by under a third of the least one, so the bands are taken not to be inverted by it."]}, "run_times": {"relaxation_and_ground_state": ["The learned potential PET-OMat, first guess at the structure, which DFT may not use (18 atoms): 11 s on 4 vCPUs (AMD EPYC).", "r²SCAN single point, 9 runs (18 atoms): from 19 s (108 k-points, light settings) to 2.3 min (108 k-points, spin-polarised, light settings) on 4 vCPUs (Intel Xeon), summing to 12 min.", "r²SCAN single point, 29 runs (spin-polarised): from 14 s (18 atoms, 192 k-points) to 9.7 min (72 atoms, 24 k-points, light settings) on 16 vCPUs, summing to 50 min.", "r²SCAN relaxation, 3 runs (spin-polarised): from 50 s (18 atoms, 75 k-points, 6 steps) to 8.3 min (72 atoms, 24 k-points, 8 steps) on 16 vCPUs, summing to 13 min.", "r²SCAN single point with band energies, 3 runs (18 atoms, spin-polarised): from 18 s (75 k-points, bands at 16 k-points) to 38 s (192 k-points, bands at 15 k-points) on 16 vCPUs (Intel Xeon), summing to 93 s.", "r²SCAN+SOC single point with band energies, 2 runs (18 atoms, 75 k-points): 92 s (bands at 16 k-points) and 3.9 min (with a search for the band edges over many further k-points) on 16 vCPUs (Intel Xeon).", "Together these used 19 vCPU-hours."]}}